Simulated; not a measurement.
{"formula": "C11H11ClFeSi", "space_group": "Cc", "property": "effective masses", "method": {"name": "r²SCAN+rVV10 without spin–orbit coupling or phonons, as the bare bands' conductivity masses, averaged over each edge's carriers at 300 K", "program": "The DFT code and BoltzTraP2 26.3.1"}, "notes": ["A carrier's mass is the harmonic mean over directions.", "The distance to the next band is the least at one k-point, among the states within 0.1 eV of the edge.", "A density-of-states mass gives the effective density of states at 300 K, and can lie under the conductivity mass where a band isn't parabolic.", "Values are capped at 50 mₑ. A heavier mass is only rough, and the interpolation's noise can make it far too light.", "Coordinates of k are in the reciprocal axes of the conventional cell.", "The remaining notes are on the crystal's structure and ground state.", "In a crystal of molecules, the gap in r²SCAN+rVV10 was typically 35 to 45% narrower than by G₀W₀ in our tests."], "caution": "Some of these results are doubtful; see the notes after them.", "structure": {"cell": {"a": 13.299, "b": 10.028, "c": 7.707, "beta": 95.12}, "sites": [["Fe", "4a", 0.001, 0.2278, -0.0017], ["Si", "4a", 0.1769, 0.2133, 0.8642], ["C", "4a", 0.0112, 0.0399, 0.911], ["C", "4a", 0.0154, 0.2783, 0.2582], ["C", "4a", 0.0523, 0.1348, 0.7948], ["C", "4a", 0.0645, 0.4089, 0.0338], ["C", "4a", 0.1062, 0.2234, 0.203], ["C", "4a", 0.1387, 0.3029, 0.0612], ["C", "4a", 0.2298, 0.318, 0.6985], ["C", "4a", 0.3814, 0.3173, 0.3184], ["C", "4a", 0.4075, 0.4304, 0.4254], ["C", "4a", 0.4691, 0.2773, 0.2379], ["C", "4a", 0.4895, 0.1073, 0.6539], ["H", "4a", 0.054, 0.0358, 0.485], ["H", "4a", 0.0633, 0.484, 0.933], ["H", "4a", 0.1421, 0.1323, 0.2512], ["H", "4a", 0.2371, 0.2603, 0.58], ["H", "4a", 0.181, 0.4038, 0.6658], ["H", "4a", 0.3045, 0.3553, 0.7451], ["H", "4a", 0.3083, 0.2701, 0.2998], ["H", "4a", 0.3582, 0.4837, 0.5053], ["H", "4a", 0.4245, 0.0444, 0.6649], ["H", "4a", 0.4738, 0.1908, 0.1552], ["H", "4a", 0.4729, 0.2608, 0.8598], ["Cl", "4a", 0.2779, 0.0621, 0.944]], "relaxed_in": "r²SCAN+rVV10", "starting_structure": "a measured one from the Crystallography Open Database"}, "values": {"electron_mass_mₑ": 8.2, "electron_masses_by_direction_mₑ": {"at 14° from [101]": 3.9, "at 16° from [10−1]": 12, "along b": 47}, "electron_density_of_states_mass_mₑ": 10, "effective_density_of_conduction_states_at_300_K_per_cm3": 8.3e+20, "conduction_bottom_at": "Γ", "distance_to_the_next_conduction_band_eV": 0.0, "hole_mass_mₑ": "over 50", "hole_masses_by_direction_mₑ": {"at 5° from the normal to the ab plane": "over 50", "at 5° from a": "over 50", "along b": "over 50"}, "hole_density_of_states_mass_mₑ": 33, "effective_density_of_valence_states_at_300_K_per_cm3": 4.6e+21, "valence_top_at": "zone-boundary point k = (1, 0, 0)", "distance_to_the_next_valence_band_eV": 0.0}, "ground_state": {"method": "r²SCAN+rVV10", "program": "dft", "energy_above_hull_meV_per_atom": 192, "magnetic_order": "none"}, "notes_on_the_results": {"notes": ["Holes, whose edge lies at the zone-boundary point k = (1, 0, 0): 130 mₑ at 5° from the normal to the ab plane, 310 at 5° from a and 420 along b, with a harmonic mean of 230. Their density-of-states mass, with all bands and valleys, is 32.5 mₑ. At the edge's own wavevector, the next band lies 0.04 eV lower. Among the states within 0.1 eV of the edge, that vertical distance falls to zero.", "With spin–orbit coupling the conduction bottom is at a point near k = (0, 0.17, 0), so the electrons' masses may differ from these."], "on_the_method": {"known_error": "We have no test on crystals of molecules or on bands as narrow as its electrons' and holes', whose masses depend strongly on the functional, and whose real carriers often hop as small polarons."}}, "run_times": {"this_property": ["r²SCAN+rVV10 single point with band energies, 6 runs (50 atoms, 24 k-points): from 7 s (bands at 1 k-point) to 75 s (bands at 269 k-points) on 16 vCPUs, summing to 4.1 min.", "BoltzTraP2, band interpolation and Boltzmann transport (50 atoms, 10 bands, 343 irreducible k-points): 6 s on 4 vCPUs (AMD EPYC).", "Together these used 66 vCPU-minutes."]}}